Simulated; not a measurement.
{"formula": "CeAcTaN4", "space_group": "Cmcm", "property": "effective masses", "method": {"name": "r²SCAN without spin–orbit coupling or phonons, as the bare bands' conductivity masses, averaged over each edge's carriers at 300 K", "program": "The DFT code and BoltzTraP2 26.3.1", "known_error": "We have no test on f bands, whose masses depend strongly on the functional."}, "notes": ["A carrier's mass is the harmonic mean over directions.", "The distance to the next band is the least at one k-point, among the states within 0.1 eV of the edge.", "Spin–orbit coupling on its heavy atoms can change the masses markedly.", "Values are capped at 50 mₑ. A heavier mass is only rough, and the interpolation's noise can make it far too light.", "Coordinates of k are in the reciprocal axes of the conventional cell.", "The remaining notes are on the crystal's structure and ground state.", "With spin–orbit coupling a gap in r²SCAN is usually too narrow, so it needn't be nearer the real one than the gap without."], "caution": "Some of these results are doubtful; see the notes after them.", "values": {"electron_mass_mₑ": 2.5, "electron_masses_by_direction_mₑ": {"along a": 1.6, "along c": 1.8, "along b": "over 50"}, "electron_density_of_states_mass_mₑ": 4.0, "effective_density_of_conduction_states_at_300_K_per_cm3": 2e+20, "conduction_bottom_at": "zone-boundary point k = (0, 1, 0)", "distance_to_the_next_conduction_band_eV": 0.03, "hole_mass_mₑ": 0.43, "hole_masses_by_direction_mₑ": {"along a": 0.21, "along c": 0.54, "along b": 2.4}, "hole_density_of_states_mass_mₑ": 1.1, "effective_density_of_valence_states_at_300_K_per_cm3": 3.1e+19, "valence_top_at": "zone-boundary point k = (0, 1, 0)", "distance_to_the_next_valence_band_eV": 0.03}, "structure": {"cell": {"a": 5.717, "b": 12.938, "c": 5.777}, "sites": [["Ce", "4c", 0, 0.1024, 0.25], ["Ac", "4c", 0, 0.392, 0.25], ["Ta", "4c", 0, 0.7355, 0.25], ["N", "4c", 0, 0.5868, 0.25], ["N", "4c", 0, 0.9415, 0.25], ["N", "8d", 0.25, 0.25, 0]], "relaxed_in": "r²SCAN", "starting_structure": "a calculated one from the Alexandria database"}, "ground_state": {"method": "r²SCAN", "program": "dft", "energy_above_hull_meV_per_atom": 53, "magnetic_order": "none"}, "notes_on_the_results": {"notes": ["Electrons, whose edge lies at the zone-boundary point k = (0, 1, 0): 1.58 mₑ along a, 1.81 along c and 89 along b, with a harmonic mean of 2.50. Their density-of-states mass, with all bands and valleys, is 4.00 mₑ. At the edge's own wavevector, the next band lies 0.13 eV higher. Among the states within 0.1 eV of the edge, that vertical distance falls to about 0.03 eV.", "The gap of these bands, 0.59 eV, is well under HSE06's with spin–orbit coupling, 1.17, so a light band's mass is probably too light.", "The conduction band may be cerium's 4f, which r²SCAN misplaces.", "The remaining notes are on the crystal's structure and ground state.", "At its size, the gap in r²SCAN is typically 20 to 40% too narrow, by our tests, and can be under half the real one."]}, "run_times": {"this_property": ["r²SCAN single point with band energies, 6 runs (14 atoms, 120 k-points): from 27 s (bands at 60 k-points) to 40 s (bands at 251 k-points) on 16 vCPUs (Intel Xeon), summing to 3.5 min.", "BoltzTraP2, band interpolation and Boltzmann transport (14 atoms, 12 bands, 795 irreducible k-points): 39 s on 4 vCPUs (Intel Xeon).", "Together these used 58 vCPU-minutes."]}}